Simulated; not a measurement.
{"formula": "K3LiPa2Se6", "space_group": "C2/m", "property": "magnetic ordering temperature, exchange couplings and magnons", "method": {"name": "r²SCAN linear response, with a classical Monte Carlo", "program": "The DFT code and UppASD 6.0.2", "known_error": "Our tests had too few crystals with such spins to give its error."}, "notes": ["The spins are turned slightly, with all the electrons free to relax, and the energy is mapped on E = −Σ J e·e over pairs of unit vectors, so a positive J favours parallel spins.", "The response is on a k-mesh of 100 points, with 132 empty bands and a smearing of 0.05 eV.", "The Curie–Weiss temperature is much rougher than an ordering temperature, and can have the wrong sign where couplings compete.", "With the same couplings, quantum spins S would have mean-field and Curie–Weiss temperatures (S + 1)/S times as large as these classical ones.", "The remaining notes are on the crystal's structure and ground state.", "Few compounds of Pa have been made, so a missing competing phase is likelier than usual.", "A partly filled 5f shell has several states in r²SCAN, and a calculation can end in one that is up to 0.1 eV per atom above the lowest, with another gap and another ranking of the magnetic orders.", "r²SCAN puts the filled 5f levels of protactinium too high and the empty ones too low, so the real gap may be much wider than r²SCAN's.", "With spin–orbit coupling a gap in r²SCAN+rVV10 is usually too narrow, so it needn't be nearer the real one than the gap without.", "r²SCAN+rVV10 can choose the wrong magnetic order, or give one to a crystal that really has none."], "caution": "Some of these results are doubtful; see the notes after them.", "structure": {"cell": {"a": 7.335, "b": 12.708, "c": 7.897, "beta": 107.92}, "sites": [["K", "2a", 0, 0, 0], ["K", "4g", 0, 0.3389, 0], ["Li", "2d", 0, 0.5, 0.5], ["Pa", "4h", 0, 0.1672, 0.5], ["Se", "4i", 0.2268, 0, 0.7062], ["Se", "8j", 0.2414, 0.3283, 0.7092]], "relaxed_in": "r²SCAN+rVV10", "starting_structure": "a calculated one from the Alexandria database"}, "values": {"neel_temperature_K": null}, "ground_state": {"method": "r²SCAN+rVV10", "program": "dft", "energy_above_hull_meV_per_atom": 1, "magnetic_order": "antiferromagnetic"}, "notes_on_the_results": {"notes": ["Because of the f moments of Pa, none of the figures below is given as a value.", "In this calculation it is an insulator. Its spins are Pa 1.01 μB, with what they induce around them. Spin–orbit coupling is left out, and the functional describes the f moments of Pa badly, so what follows may be far from the truth.", "The chief couplings in meV, each with the first atom's number of such neighbours and how their spins lie: Pa–Pa −1.16 (2 at 4.23 Å, opposed), −1.18 (1 at 4.25 Å, opposed), +0.10 (6 at 7.34 Å, parallel), +0.03 (4 at 7.90 Å, half opposed).", "All of one atom's couplings add up to: Pa +4.10 meV. In such a sum each counts as positive where it favours this order. The model fades them out between 7 and 14 Å, and each sum is of the faded ones, though the chief couplings are given whole. In the model, parallel spins lie 3.5 meV per spin above this order, with the structure held.", "In the model this order is stable against every small turn, so no spiral, canting or other order lies lower.", "In a classical Monte Carlo (UppASD) it orders at 7.2 K, against 16 K in mean field. In one direction its order has next to no stiffness, since its layers or chains are hardly coupled or since couplings cancel, and a lone layer or chain of such spins never quite orders. So the Monte Carlo's figure is only an estimate: the temperature at which the order spreads across the finite sample that was simulated, or across one of its layers. Whether and where the real crystal orders would depend on its anisotropy and on quantum fluctuations, which are left out. The Curie–Weiss temperature is −11 K for these classical spins.", "Magnons, by UppASD's linear spin-wave theory without anisotropy: their band is 8.8 meV wide, and long waves travel at 3.9 km/s in the fastest direction. The long waves' speed in the slowest direction couldn't be settled.", "In our tests this response put near neighbours' couplings up to about 4 meV too far in favour of the order that it started from. With couplings as weak as these, that can decide whether the order is stable, and raise its temperature and its magnons' energies and speeds.", "The remaining notes are on the crystal's structure and ground state.", "The ground state's moments on protactinium are the spins alone, without the orbital moments that spin–orbit coupling brings. The real moments on protactinium, and their order, may be quite different, or they may vanish."]}, "run_times": {"this_property": ["r²SCAN single point (12 atoms, 45 k-points, spin-polarised, light settings): 69 s on 4 vCPUs (Intel Xeon).", "r²SCAN single point with exchange couplings (12 atoms, 100 k-points, spin-polarised): 7.6 min on 32 vCPUs (Intel Xeon).", "UppASD, classical Heisenberg Monte Carlo temperature scan with the model's ground state and spin waves (2 spins and 60 couplings per cell, supercells of some thousands of spins): 26 s on 16 vCPUs (Intel Xeon).", "Together these used 4.3 vCPU-hours."]}}